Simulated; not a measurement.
{"formula": "Nb2V3B6", "space_group": "Cmmm", "property": "orbital make-up of the electronic states", "method": {"name": "r²SCAN, with Löwdin's projections of the states", "program": "our DFT code", "known_error": "In our tests on 61 crystals, our DFT code and VASP agreed within 0.05 eV on a centre and 1 point on a share nine times in ten, but another choice of orbitals often changes a share by 10 to 60% of itself, and typically moves a centre by 0.1 eV, or by 0.3 for an early metal's d and 0.7 for a metal's p."}, "notes": ["Our DFT code projects the states on free atoms' orbitals, made orthogonal by Löwdin's method, and our own script averages over energy, so counts and shares are approximate.", "A shell's centre is the mean energy of the middle 80% of its filled states, over all its element's atoms, and its marks are the means around their 10% and 90% points. Its count includes its share of the bonds, so a formally empty shell has one too.", "Energies are from the Fermi level, and states are counted down to −17 eV. A shell may have gaps between its marks, so its centre is a mean and needn't be a level. Weight in a distant band can pull a mark far out, and the centre too.", "Densities of states are of both spins, and are converged to about 5%, except beside narrow peaks and in dips. Those at the Fermi level are averaged over about 0.1 eV, so beside a steep edge they take in its tail.", "The rest of the states lies in shells that aren't named, such as most elements' outer s, or in no orbital, as between the atoms. Most metals' empty p shells aren't projected on, so their neighbours' counts and shares take in part of that weight."], "structure": {"cell": {"a": 3.044, "b": 22.018, "c": 3.147}, "sites": [["Nb", "4i", 0, 0.3096, 0], ["V", "2c", 0.5, 0, 0.5], ["V", "4j", 0, 0.1104, 0.5], ["B", "4i", 0, 0.0392, 0], ["B", "4i", 0, 0.4194, 0], ["B", "4j", 0, 0.2275, 0.5]], "relaxed_in": "r²SCAN", "starting_structure": "a calculated one from the Open Quantum Materials Database"}, "values": {"filled_shells": {"Nb 4d": {"electrons_per_atom": 4.2, "centre_eV": -3.33, "lower_mark_eV": -7.5, "upper_mark_eV": -1.1}, "V 3d": {"electrons_per_atom": 3.9, "centre_eV": -2.67, "lower_mark_eV": -6.3, "upper_mark_eV": -0.7}, "B 2p": {"electrons_per_atom": 2.6, "centre_eV": -5.03, "lower_mark_eV": -9.5, "upper_mark_eV": -2.4}}, "states_at_the_fermi_level_per_eV_per_atom": 0.35, "mean_states_per_eV_per_atom_in_ranges_from_the_fermi_level": {"−1.5 to 0 eV": 0.29, "−0.3 to 0 eV": 0.32, "0 to 0.3 eV": 0.4, "0 to 1.5 eV": 0.51}, "shares_at_the_fermi_level_percent": {"V 3d": 66, "Nb 4d": 24, "B 2p": 8, "the rest": 2}, "states_at_the_fermi_level_per_eV_per_atom_of_its_element": {"Nb 4d": 0.47, "V 3d": 0.85, "B 2p": 0.053}}, "ground_state": {"method": "r²SCAN", "program": "our DFT code", "energy_above_hull_meV_per_atom": 61, "magnetic_order": "none"}, "notes_on_the_results": {"notes": ["Within 1.5 eV of the Fermi level the density of states, per eV and atom and averaged over about 0.1 eV, is highest (0.63) at the upper end of that range. Within 1.5 eV of the Fermi level it is lowest (0.17) at −0.55 eV."]}, "run_times": {"this_property": ["Our DFT code, r²SCAN single point with density of states (11 atoms, 1,584 k-points, 10,164-point k-mesh for the density of states): 37 s on 16 vCPUs (AMD EPYC)."]}}